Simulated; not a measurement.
{"formula": "MnFe2B4", "space_group": "Immm", "property": "surface energy and work function", "of": {"face": "(0 0 1)", "termination": "Fe, with B at 0.55 Å beneath it as cut"}, "method": {"name": "r²SCAN on a slab", "program": "dft", "known_error": "In our r²SCAN tests on four faces of Fe and Ni, work functions were 0.25 to 1.0 eV too low, and Fe's mean surface energy matched measurement; other magnets' are untested."}, "notes": ["The slab was started in the crystal's magnetic order, and no other was tried at the face.", "The surface stress is rough: in our test on one face of a metal, it went from 0.8 to 1.9 N/m with the mesh and the thickness.", "The moments are sizes, for each element's outermost atoms, however deep those lie. Each is within a sphere whose radius is about 0.4 of its atom's shortest bond, so a change in that bond at the face changes the value by that alone.", "The cut breaks 46.3 Fe–Fe (2.63 to 2.70 Å) and 23.1 Fe–B (2.22 Å) bonds per nm², for the two new faces together.", "The slab is bare and stoichiometric. A learned potential (PET-OMat) chose its cut and starting positions, from which r²SCAN relaxed it. A reconstruction may have been missed, and no other thickness was tried.", "The remaining notes are on the crystal's structure and ground state.", "r²SCAN puts the magnetic metals Cr, Fe and Co too low in energy beside many of their compounds, so one that has been made can seem unstable, most of all where that element is among its competing phases.", "r²SCAN can give a metal moments that are too large, or that the real one lacks, and can choose the wrong order."], "caution": "The crystal's structure or ground state is in some doubt; see the notes after the results.", "structure": {"cell": {"a": 2.916, "b": 2.962, "c": 12.841}, "sites": [["Mn", "2a", 0, 0, 0], ["Fe", "4j", 0.5, 0, 0.3146], ["B", "4i", 0, 0, 0.4327], ["B", "4j", 0.5, 0, 0.1422]], "relaxed_in": "r²SCAN", "starting_structure": "a calculated one from the Alexandria database", "slab": {"atoms": 28, "thickness_A": 12.8, "surface_cell": {"a": 2.96, "b": 5.83, "gamma": 90.0}}}, "values": {"surface_energy_J_per_m2": 2.08, "work_function_eV": 4.08, "tensile_surface_stress_averaged_over_directions_N_per_m": 2.3, "outer_atoms_move_out_from_slab_middle_A": {"Fe": -0.05}, "moment_within_spheres_of_topmost_atoms_μB": {"Fe": 2.26, "Mn": 2.38}, "their_moment_within_spheres_in_the_crystal_μB": {"Fe": 2.06, "Mn": 2.41}}, "ground_state": {"method": "r²SCAN", "program": "dft", "energy_above_hull_meV_per_atom": 31, "magnetic_order": "antiferromagnetic"}, "notes_on_the_results": {"notes": ["The remaining notes are on the crystal's structure and ground state.", "In its magnetic order, a distortion strains the crystal by up to 0.3% and shifts atoms by up to 0.03 Å, which is averaged out in the structure that is given."]}, "run_times": {"this_property": ["The learned potential PET-OMat, first guess at the structure, which DFT may not use (14 atoms): 10 s on 4 vCPUs (AMD EPYC).", "The learned potential PET-OMat, screening and relaxations of candidate slabs, 4 runs: from 60 s (at most 96 atoms, 1 face) to 2.9 min (at most 96 atoms, 11 faces) on 16 vCPUs (AMD EPYC), summing to 7.5 min.", "r²SCAN relaxation in a fixed cell (84 atoms, 25 k-points, spin-polarised, cell with vacuum, 6 steps): 2.4 min on 16 vCPUs (Intel Xeon).", "r²SCAN single point, 2 runs (spin-polarised): 68 s (14 atoms, 1,617 k-points) and 3.6 min (84 atoms, 49 k-points, cell with vacuum) on 16 vCPUs.", "r²SCAN relaxation in a fixed cell, 3 runs (spin-polarised, cell with vacuum): from 36 s (28 atoms, 91 k-points, 5 steps) to 4.9 min (56 atoms, 42 k-points, 9 steps) on 16 vCPUs, summing to 7.2 min.", "r²SCAN single point, 5 runs (spin-polarised): from 35 s (28 atoms, 190 k-points, cell with vacuum) to 11 min (56 atoms, 90 k-points, cell with vacuum) on 16 vCPUs, summing to 20 min.", "Together these used 11 vCPU-hours.", "These runs were for 4 cuts of its faces together."]}}